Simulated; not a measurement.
{"formula": "TlLuTe2", "space_group": "R-3m", "property": "point defect", "of": {"defect": "Lu vacancy"}, "method": {"name": "HSE06 supercell at one k-point, with the atoms held where r²SCAN+rVV10 left them after a search in PBEsol, and corrected for its size", "program": "VASP 6.6.1, with our DFT code for the band gap and the permittivities, and pydefect 0.10.1 for the correction"}, "notes": ["Charges from +1 to −3 were calculated, in a supercell of 48 atoms whose images lie 12.1 Å apart. There, at one mean-value k-point, away from Γ, VASP relaxed twelve defect structures with PBEsol, and then, with r²SCAN+rVV10, the best at each charge that the defect held. A relaxation stops, often at its first step in the second functional, once it is predicted to gain under 4 meV more in the first or 8 meV in the second, and that gain is counted. One that runs out of steps may have up to 50 meV left. The size correction (after Kumagai and Oba) uses a static permittivity of 19 to 23 by axis.", "At a charge of −1 or above, the vacancy's holes can bond the anions around it in many ways. So further starting structures brought those anions together, or moved one towards the empty site. The most promising new structures, if any, were also relaxed in r²SCAN+rVV10, and count where it finds them clearly lower. A still lower one isn't ruled out.", "A shallow level's depth isn't the hybrid's own, since the model takes its mass and permittivity from the study in r²SCAN.", "The remaining notes are on the crystal's structure and ground state.", "Without spin–orbit coupling, a narrow gap in r²SCAN+rVV10 of a compound of Sb, Te, Hg or Tl can be too wide as well as too narrow.", "With spin–orbit coupling a gap in r²SCAN+rVV10 is usually too narrow, so it needn't be nearer the real one than the gap without."], "caution": "Some of these results are doubtful; see the notes after them.", "structure": {"cell": {"a": 4.336, "c": 24.289}, "sites": [["Tl", "3a", 0, 0, 0], ["Lu", "3b", 0, 0, 0.5], ["Te", "6c", 0, 0, 0.2369]], "relaxed_in": "r²SCAN+rVV10", "starting_structure": "a calculated one from the Materials Project"}, "values": {"host_band_gap_eV": 0.96, "stable_charges": [0, -1, -2, -3], "transition_levels": [{"charges": "0/-1", "above_valence_band_eV": 0.0, "below_conduction_band_eV": 0.96, "kind": "shallow acceptor"}, {"charges": "-1/-2", "above_valence_band_eV": 0.03, "below_conduction_band_eV": 0.93, "kind": "shallow acceptor"}, {"charges": "-2/-3", "above_valence_band_eV": 0.06, "below_conduction_band_eV": 0.9, "kind": "shallow acceptor"}]}, "ground_state": {"method": "r²SCAN+rVV10", "program": "our DFT code", "energy_above_hull_meV_per_atom": 0, "magnetic_order": "none"}, "notes_on_the_results": {"notes": ["VASP then ran HSE06 on two of the defect's structures and on the perfect cell, with the atoms held. Those are the states that were stable in r²SCAN or might become so, and the hybrid hasn't tested any other charge. The valence-band top is the perfect cell's highest level, moved by r²SCAN's step from its k-point to the true top, and the gap of 1.0 eV is HSE06's by our DFT code. These values leave out spin–orbit coupling, which narrows the ground state's gap by 0.14 eV.", "As the Fermi level rises through the gap, the defect's charge goes from 0 to −1, then −2, then −3. (0/−1) is shallow: no deeper state of its hole was found, and a hydrogen-like model with a calculated band mass of 0.21 free-electron masses binds it by under 0.01 eV. (−1/−2) is shallow: no deeper state of its hole was found, and a hydrogen-like model with a calculated band mass of 0.21 free-electron masses binds it by roughly 0.028 eV. (−2/−3) is shallow: no deeper state of its hole was found, and a hydrogen-like model with a calculated band mass of 0.21 free-electron masses binds it by roughly 0.062 eV. No positive state was found to be stable in the gap.", "Counting from the valence-band top, the study from r²SCAN+rVV10's energies, in the same gap, has (0/−1) shallow, under 0.01 eV from the valence-band top by a hydrogen-like model; (−1/−2) shallow, about 0.028 eV from the valence-band top by a hydrogen-like model; (−2/−3) shallow, about 0.062 eV from the valence-band top by a hydrogen-like model.", "At a charge of −3, its 6 nearest Te (at first 3.03 Å away) move about 0.1 Å outwards.", "In HSE06 some of the charge is in a band at a charge of −2, so that state is left out.", "These further numbers aren't settled. A state at a charge of −2 isn't counted, since some of the charge is in a band. If it is counted, then by HSE06's own states, at −2 and −3, (−2/−3) lies 0.33 eV inside the valence band. The energy of so spread a hole depends on the cell. At its one k-point, the perfect crystal's highest filled level lies 0.78 eV below the valence-band top, and the hole gains up to 0.08 eV by exchange with itself."], "on_the_method": {"known_error": "This sort of defect wasn't checked systematically, but donors' levels deeper than 0.1 eV were 0.3 eV from measured ones on average, and anion vacancies' 0.5 eV."}}, "run_times": {"this_property": ["Our DFT code, r²SCAN single point, 2 runs (4 atoms): 6 s (81 k-points) and 7 s (338 k-points) on 4 vCPUs.", "Our DFT code, r²SCAN single point with band energies, 2 runs (4 atoms, 196 k-points): 7 s (bands at 14 k-points) and 10 s (bands at 99 k-points) on 4 vCPUs.", "Our DFT code, HSE06 single point with band energies (4 atoms, 108 k-points, bands at 3 k-points): 43 s on 16 vCPUs (Intel Xeon).", "Our DFT code, r²SCAN single point with band energies (4 atoms, 196 k-points, bands at 4 k-points): 11 s on 4 vCPUs (Intel Xeon).", "Our DFT code, r²SCAN DFPT Γ-point phonons, permittivity and Born charges with their ground state (4 atoms, 108 k-points, 256-point k-mesh for the density and further k-points of its own for the field's response): 3.2 min on 4 vCPUs (Intel Xeon).", "pydefect, finite-size charge corrections, 15 runs: 1 to 3 s each on 4 vCPUs (AMD EPYC), summing to 36 s.", "Its runs, timed or not, include those on the perfect crystal, and the semilocal search for the defect's structures."]}}